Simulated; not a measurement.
{"formula": "MnNiCuIn", "space_group": "F-43m", "property": "Bader charges", "method": {"name": "r²SCAN, with Bader's analysis of the density", "program": "our DFT code", "known_error": "In our tests on over 100 crystals, our DFT code's and VASP's mean charges of an element differed by 0.01 e in the median, and by about 0.3 e at most, in perchlorates, where our DFT code's match a calculation with all the electrons."}, "notes": ["A Bader charge is not an oxidation state: in a salt it's usually smaller, and in an alloy it also counts how the atoms share the space.", "Our own script averages the atoms' charges, and gives any maximum of the density on a bond between two like atoms of a non-metal or metalloid to those atoms.", "Electrons between the atoms, as in an electride, count as an atom's unless the density has a maximum there.", "The remaining notes are on the crystal's structure and ground state.", "r²SCAN can give a metal moments that are too large, or that the real one lacks, and can choose the wrong order."], "structure": {"cell": {"a": 6.093}, "sites": [["Mn", "4a", 0, 0, 0], ["Ni", "4c", 0.25, 0.25, 0.25], ["Cu", "4d", 0.75, 0.75, 0.75], ["In", "4b", 0.5, 0.5, 0.5]], "relaxed_in": "r²SCAN", "starting_structure": "a calculated one from the Open Quantum Materials Database"}, "values": {"mean_charges_e": {"Mn": 0.62, "Ni": -0.53, "Cu": -0.33, "In": 0.23}, "mean_basin_volumes_Å3": {"Mn": 12.2, "Ni": 14.3, "Cu": 13.6, "In": 16.5}}, "ground_state": {"method": "r²SCAN", "program": "our DFT code", "energy_above_hull_meV_per_atom": 55, "magnetic_order": "ferromagnetic"}, "run_times": {"this_property": ["Our DFT code, r²SCAN single point with Bader charges (4 atoms, 16×16×16 k-mesh, spin-polarised): 67 s on 4 vCPUs (AMD EPYC)."]}}